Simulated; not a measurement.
{"formula": "K3Au3Sb2", "space_group": "R-3m", "property": "point defect", "of": {"defect": "Sb vacancy"}, "method": {"name": "DD-RSH-CAM supercell at one k-point, with the atoms held where r²SCAN+rVV10 left them after a search in PBEsol, and corrected for its size", "program": "VASP 6.6.1, with our DFT code for the band gap and the permittivities, and pydefect 0.10.1 for the correction", "known_error": "Seven anion vacancies' levels were 0.2 eV from measured ones on average."}, "notes": ["Charges from +3 to −3 were calculated, in a supercell of 48 atoms whose images lie 11.8 Å apart. There, at one mean-value k-point, away from Γ, VASP relaxed 17 defect structures with PBEsol, and then, with r²SCAN+rVV10, the best at each charge that the defect held. A relaxation stops, often at its first step in the second functional, once it is predicted to gain under 4 meV more in the first or 8 meV in the second, and that gain is counted. One that runs out of steps may have up to 50 meV left. The size correction (after Kumagai and Oba) uses a static permittivity of 14.5 to 17.2 by axis.", "A shallow level's depth isn't the hybrid's own, since the model takes its mass and permittivity from the study in r²SCAN.", "The remaining notes are on the crystal's structure and ground state.", "Without spin–orbit coupling, a narrow gap in r²SCAN+rVV10 of a compound of Sb, Te, Hg or Tl can be too wide as well as too narrow.", "With spin–orbit coupling a gap in r²SCAN+rVV10 is usually too narrow, so it needn't be nearer the real one than the gap without."], "structure": {"cell": {"a": 6.154, "c": 21.542}, "sites": [["K", "3a", 0, 0, 0], ["K", "6c", 0, 0, 0.4204], ["Au", "9d", 0.5, 0, 0.5], ["Sb", "6c", 0, 0, 0.2599]], "relaxed_in": "r²SCAN+rVV10", "starting_structure": "a measured one from the Crystallography Open Database"}, "values": {"host_band_gap_eV": 1.57, "stable_charges": [1, 0], "transition_levels": [{"charges": "+1/0", "above_valence_band_eV": 1.56, "below_conduction_band_eV": 0.01, "kind": "shallow donor"}]}, "ground_state": {"method": "r²SCAN+rVV10", "program": "our DFT code", "energy_above_hull_meV_per_atom": 0, "magnetic_order": "none"}, "notes_on_the_results": {"notes": ["VASP then ran DD-RSH-CAM on four of the defect's structures and on the perfect cell, with the atoms held. Those are the states that were stable in r²SCAN or might become so, and the hybrid hasn't tested any other charge. The valence-band top is the perfect cell's highest level, moved by r²SCAN's step from its k-point to the true top, and the gap of 1.6 eV is DD-RSH-CAM's by our DFT code. These values leave out spin–orbit coupling, which narrows the ground state's gap by 0.31 eV. DD-RSH-CAM's share of exact exchange falls from 100% at short range to 10% at long range, which is the inverse of the crystal's electronic permittivity, and is half way between at 0.4 Å. Where a band edge is made of d levels whose shell isn't full, DD-RSH-CAM's gap can be far too wide: by 1 to 3 eV in the monoxides from MnO to NiO (Liu et al., 2020, J. Phys.: Condens. Matter 32, 015502). In our tests it is 0.7 eV too wide in TiO₂, whose shell is empty, and in LiCoO₂, whose cobalt has no moment, it is 6.5 eV where HSE06 gives 4.2.", "As the Fermi level rises through the gap, the defect's charge goes from +1 to 0. (+1/0) is shallow: no deeper state of its electron was found, and a hydrogen-like model with a calculated band mass of 0.22 free-electron masses binds it by roughly 0.013 eV. No negative state was found to be stable in the gap (though the crossing (+1/−1) lies only 0.12 eV inside the conduction band).", "Counting from the valence-band top, the study from r²SCAN+rVV10's energies, in HSE06's gap of 1.4 eV, has (+1/0) shallow, about 0.013 eV from the conduction-band bottom by a hydrogen-like model.", "At a charge of +1, its 3 nearest Au (at first 2.68 Å away) move about 0.05 Å outwards."]}, "run_times": {"this_property": ["Our DFT code, r²SCAN DFPT permittivity and Born charges with their ground state (8 atoms, 108 k-points, 7×7×7 k-mesh for the density and further k-points of its own for the field's response): 98 s on 16 vCPUs (AMD EPYC).", "Our DFT code, RPA@r²SCAN dielectric matrix at one q-point with its ground state (8 atoms, 4 k-points, 983 empty bands, 150 eV screening cutoff): 15 s on 16 vCPUs (Intel Xeon).", "Our DFT code, DD-RSH-CAM single point (8 atoms, 108 k-points): 61 s on 16 vCPUs (Intel Xeon).", "Our DFT code, DD-RSH-CAM's screened stand-in single point with band energies (8 atoms, 108 k-points, bands at 2 k-points): 2.2 min on 16 vCPUs (Intel Xeon).", "Our DFT code, r²SCAN single point, 2 runs (8 atoms): 7 s (50 k-points) and 10 s (196 k-points) on 4 vCPUs (AMD EPYC).", "Our DFT code, r²SCAN single point with band energies, 2 runs (8 atoms, 50 k-points): 9 s (bands at 26 k-points) and 13 s (bands at 48 k-points) on 4 vCPUs (AMD EPYC).", "Our DFT code, HSE06 single point with band energies (8 atoms, 108 k-points, bands at 2 k-points): 86 s on 16 vCPUs (Intel Xeon).", "Our DFT code, r²SCAN single point with band energies (8 atoms, 108 k-points, bands at 4 k-points): 8 s on 4 vCPUs (Intel Xeon).", "Our DFT code, r²SCAN DFPT Γ-point phonons, permittivity and Born charges with their ground state (8 atoms, 108 k-points, 7×7×7 k-mesh for the density and further k-points of its own for the field's response): 2.6 min on 16 vCPUs (Intel Xeon).", "pydefect, finite-size charge corrections, 23 runs: 2 s each on 4 vCPUs, summing to 46 s.", "Its runs, timed or not, include those on the perfect crystal, and the semilocal search for the defect's structures."]}}